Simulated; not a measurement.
{"film": "organosilicate glass (SiCOH) with CH₂ as a quarter of its bridges", "guest": "Ni", "charge": "0", "method": "Plane-wave PAW DFT in our DFT code, at Γ, in fixed periodic cells with one added atom of the guest. Many starts were proposed by a learned potential, and r²SCAN found every structure here, with a cutoff of 330 eV, coarse grids and a held total spin. Energies are single points at those structures, with a free spin and the program's search for lower electronic states, in r²SCAN, r²SCAN+rVV10 and PBEsol at 570 eV, and in HSE06 and DD-PBE0 at 510 eV. (The cutoffs are smooth, and the program's warnings quote their upper ends, 10% higher.) Another method may prefer another site, spin or path than r²SCAN's. DD-PBE0 is PBE0 with 1/ε∞ of exact exchange, here 0.44. A full shell with a wide gap was tested for a magnetic state only in r²SCAN. There is no spin–orbit coupling, and no thermal or zero-point term. A cell's highest filled and lowest empty Kohn–Sham levels are given where they lie at the guest, shifted for its images, which can put them outside the gap.", "cells": "The film is modelled by 5 periodic cells, with no surface, which were chosen from 12 for a low energy and a wide gap. Each was built from chosen groups, with no dangling bond, by Wooten, Winer and Weaire's bond switching on our own rough springs, at a chosen 1.75 g/cm³, so its chemistry is assumed, and a deposited film has more defects. The learned potential PET-MAD-S 1.6 then relaxed each, with or without a brief anneal, and kept whichever of 50 or more local disturbances lowered it, and r²SCAN+rVV10 relaxed it to zero stress. This record uses 3 of them.", "check_against_measurements": "This film and charge haven't been checked. In the method's main check, which it missed, singly charged ions' barriers in SiO₂ and As₂Se₃ were about a quarter too low. Six looser comparisons were from 56% too low to 31% too high, and four disputed or doubtful measurements were missed by factors of 2 to 9.", "known_errors": "Cells' barriers scatter by a median 21% of their mean. A missed chain leaves a barrier too high, and a missed site too low. Searched twice as hard from another seed, 11 barriers under 2.8 eV moved by a mean of 7% (37% at worst). Higher ones are usually too high: 11 moved by a mean of 12% (39% at worst), mostly downwards. The RPA, at r²SCAN's structures, differed from 113 full shells' barriers by a mean of 4%, and VASP's r²SCAN from 14 barriers by 1%. In cells four times as large, 9 barriers at charge +1 moved by a mean of 1.4%, and 3 other saddles weren't found again. Real films have rarer and deeper traps, and other defects, than a few small cells do.", "film_alone": {"atoms_in_a_cell": {"Si": 32, "C": 16, "O": 48, "H": 32}, "density_g_per_cm3": 1.85, "r²SCAN_permittivity_at_Γ_as_a_median_of_three_cells": {"static": 3.51, "optical": 2.25}, "gap_at_Γ_eV": {"r²SCAN": 5.6, "r²SCAN+rVV10": 5.43, "PBEsol": 5.04, "HSE06": 6.34, "DD-PBE0": 8.67}}, "definitions": "A cell's barrier is the highest top on the lowest chain of hops found that takes the guest from its lowest site to a site at least 10 Å away, and counts from the lowest site. The search, in r²SCAN, pulled the guest from the low sites in many directions, ran elastic bands between some of them, converged the saddles that mattered, and relaxed to both sides of each. The other methods were run only at the first site and r²SCAN's one or two highest tops, so they can miss their own highest. It's that atom's own barrier, with no field and no other defect. The charge is the whole cell's, and the barrier has no correction for its images. The film's strain energy is that of its atoms as they stand, with the guest taken away, over the untouched film. Its lasting change compares the last site with the first, each emptied and relaxed. Two of the film's atoms count as bonded up to 0.33 Å over their covalent radii's sum, unless both are Si, Ge, B or P and they share two or more N, O or C neighbours. A bond is listed as broken or made only if their distance also changes by over 0.5 Å, and a metal's contacts with metals, Si or Ge aren't listed.", "this_charge's_mean_energy_over_the_stablest_at_mid-gap_eV": {"r²SCAN": 0.0, "HSE06": 0.67}, "mean_barrier_eV": {"r²SCAN": 1.32, "r²SCAN+rVV10": 1.33, "PBEsol": 1.11, "HSE06": 1.31, "DD-PBE0": 1.55}, "methods_spread_percent_of_r²SCAN's": 33, "methods_agree_on_the_cells'_order": false, "rates": {"about": "log₁₀ of the rate a second of such a move, from each method's mean barrier, with an assumed prefactor of 10¹³ a second, no field, and the film and the charge unchanged. An error of 0.2 eV is 1.5 powers of ten at 400 °C.", "100 °C": {"r²SCAN": -4.8, "r²SCAN+rVV10": -5.0, "PBEsol": -2.0, "HSE06": -4.7, "DD-PBE0": -7.9, "r²SCAN's_slowest_and_fastest_cells": [-6.3, -3.7]}, "400 °C": {"r²SCAN": 3.1, "r²SCAN+rVV10": 3.0, "PBEsol": 4.7, "HSE06": 3.2, "DD-PBE0": 1.4, "r²SCAN's_slowest_and_fastest_cells": [2.3, 3.7]}}, "by_cell": {"cell 1": {"search": "8 paths that a learned potential proposed, 230 pulls (17 of them drawing together atoms of the film that had lost a bond) and 15 bands met 130 sites and 39 converged saddles, in 8,557 force calls, of which the last 3,868 gained little or nothing.", "barrier_eV": {"r²SCAN": 1.29, "r²SCAN+rVV10": 1.3, "PBEsol": 1.18, "HSE06": 1.39, "DD-PBE0": 1.76}, "r²SCAN": {"lowest_site": {"film's_bonds_changed": {"broken": {"C–H": 1}}, "neighbours_Å": "H 1.42, C 1.89, O 1.91, O 2.13", "guest's_Bader_charge_e": 0.57, "cell's_moment_μB": 0, "highest_filled_level": {"over_the_film's_valence_edge_eV": 2.82, "share_on_the_guest": 0.89}, "lowest_empty_level": {"over_the_film's_valence_edge_eV": 5.27, "share_on_the_guest": 0.41}, "film's_strain_energy_eV": 4.65, "atoms_within_3.6_Å_of_the_guest_xyz": "H -0.40 -1.30 -0.42; C 1.23 0.00 -1.43; O -1.03 0.14 1.60; O 0.88 1.86 0.55; Si 2.07 1.34 -0.55; H 1.86 -0.89 -1.50; Si 0.16 0.04 -2.88; Si 0.01 -0.09 2.90; O 1.56 -0.11 2.46; O -1.17 0.99 -2.69; Si -2.67 0.32 1.73; O -3.27 0.20 0.23"}, "highest_top": {"distance_from_the_lowest_site_Å": 5.5, "film's_bonds_changed_since_then": {"broken": {"C–H": 1}, "made": {"C–H": 1}}, "neighbours_Å": "H 1.43, H 1.72, C 1.92", "guest's_Bader_charge_e": 0.29, "cell's_moment_μB": 0, "highest_filled_level": {"over_the_film's_valence_edge_eV": 2.23, "share_on_the_guest": 0.88}, "lowest_empty_level": {"over_the_film's_valence_edge_eV": 4.38, "share_on_the_guest": 0.31}, "film's_strain_energy_eV": 2.95, "atoms_within_3.6_Å_of_the_guest_xyz": "H -1.38 0.38 0.07; H 1.43 -0.09 -0.95; C -1.21 -1.05 1.05; C 2.21 0.20 -0.15; H -1.04 -0.70 2.07; Si -0.23 -2.56 0.57; Si 2.14 -0.97 1.33; O 1.26 -0.18 2.47; O 1.38 -2.32 0.85; H -0.81 2.76 0.08; O -0.57 -2.75 -1.03; Si 2.26 2.05 0.18; O 1.36 2.32 1.52; Si 0.82 1.37 2.73; H 3.09 -0.08 -0.75; O -0.76 1.60 2.83; O 1.64 2.84 -1.09; Si -3.00 -1.49 0.95; H -2.91 1.77 -1.08"}, "hops": [{"top_eV": 1.06, "neighbours_at_the_top_Å": "H 1.42, C 1.85", "next_site_eV": 0.64, "neighbours_there_Å": "H 1.43, C 1.88, O 2.04", "guest_moves_Å": 5.1, "film's_largest_move_Å": 1.5, "lesser_sites_passed": 6}, {"top_eV": 1.2, "neighbours_at_the_top_Å": "H 1.41, C 1.84", "next_site_eV": 0.13, "neighbours_there_Å": "H 1.43, H 1.79, C 1.88, O 2.07", "guest_moves_Å": 2.0, "film's_largest_move_Å": 0.7}, {"top_eV": 1.29, "neighbours_at_the_top_Å": "H 1.43, H 1.72, C 1.92", "next_site_eV": 0.22, "neighbours_there_Å": "H 1.43, C 1.93, O 2.09, O 2.17", "guest_moves_Å": 3.2, "film's_largest_move_Å": 1.7, "lesser_sites_passed": 4}, {"top_eV": 1.07, "neighbours_at_the_top_Å": "H 1.42, C 1.86", "next_site_eV": 0.16, "neighbours_there_Å": "H 1.42, H 1.70, C 1.91, O 2.08", "guest_moves_Å": 2.7, "film's_largest_move_Å": 2.0, "lesser_sites_passed": 2}, {"top_eV": 0.97, "neighbours_at_the_top_Å": "H 1.42, C 1.86, H 1.91", "next_site_eV": 0.42, "neighbours_there_Å": "H 1.43, H 1.78, C 1.94, O 2.02", "guest_moves_Å": 2.0, "film's_largest_move_Å": 0.7}, {"top_eV": 1.0, "neighbours_at_the_top_Å": "H 1.47, H 1.66, O 2.19, Si 2.37", "next_site_eV": 0.52, "neighbours_there_Å": "H 1.43, H 1.80, C 1.93, O 2.03", "guest_moves_Å": 0.6, "film's_largest_move_Å": 1.3, "lesser_sites_passed": 1}], "film's_bonds_changed_at_the_end": {"broken": {"C–H": 1}, "made": {"C–H": 1}}, "lasting_change_in_the_film_eV": 0.0}}, "cell 2": {"search": "5 paths that a learned potential proposed, 484 pulls (36 of them drawing together atoms of the film that had lost a bond) and 20 bands met 190 sites and 62 converged saddles, in 17,561 force calls, of which the last 4,064 gained little or nothing.", "barrier_eV": {"r²SCAN": 1.24, "r²SCAN+rVV10": 1.23, "PBEsol": 0.79, "HSE06": 1.31, "DD-PBE0": 1.54}, "r²SCAN": {"lowest_site": {"film's_bonds_changed": {"broken": {"C–H": 1}}, "neighbours_Å": "H 1.43, C 1.94, O 2.05, O 2.10", "guest's_Bader_charge_e": 0.55, "cell's_moment_μB": 0, "highest_filled_level": {"over_the_film's_valence_edge_eV": 2.41, "share_on_the_guest": 0.9}, "lowest_empty_level": {"over_the_film's_valence_edge_eV": 4.72, "share_on_the_guest": 0.46}, "film's_strain_energy_eV": 4.61, "atoms_within_3.6_Å_of_the_guest_xyz": "H 0.12 0.36 -1.38; C 1.73 0.82 0.30; O -1.79 -0.99 0.04; O 0.03 -0.31 2.08; H 2.38 -0.05 0.18; Si 1.13 0.96 1.99; H 0.26 -1.88 -2.36; Si -1.78 -2.56 0.62; Si 0.33 -1.85 2.57; O -2.84 1.33 -0.60; Si -3.24 -0.11 0.03; O 0.31 2.35 2.22; O -0.53 -2.80 1.58; H -1.52 -0.27 -3.08; Si 2.62 2.27 -0.46; H 0.49 3.50 -0.52"}, "highest_top": {"distance_from_the_lowest_site_Å": 6.3, "film's_bonds_changed_since_then": {"made": {"C–H": 1}}, "neighbours_Å": "H 1.50, O 2.03, H 2.12, Si 2.78", "guest's_Bader_charge_e": 0.28, "cell's_moment_μB": 0, "highest_filled_level": {"over_the_film's_valence_edge_eV": 3.04, "share_on_the_guest": 0.77}, "film's_strain_energy_eV": 0.92, "atoms_within_3.6_Å_of_the_guest_xyz": "H -1.28 0.01 0.78; C -1.73 -1.01 0.19; O 0.64 1.75 0.82; H 1.93 -0.80 -0.33; H 1.72 0.37 -1.66; C 1.85 -0.70 -1.43; Si -2.10 -0.50 -1.54; O -0.82 -0.72 -2.53; Si -0.82 -2.59 0.53; Si 0.45 -1.70 -2.16; O 0.08 0.03 2.85; H -2.64 -0.92 0.81; Si 0.79 1.42 2.42; O 0.32 -2.41 1.75; Si 0.19 3.14 0.01; O -2.62 1.03 -1.64; C 0.02 -3.14 -1.06; O -1.36 3.08 -0.48; Si 0.71 -1.47 3.00; H 2.20 2.55 -1.19"}, "hops": [{"top_eV": 0.55, "neighbours_at_the_top_Å": "H 1.40, C 1.91, O 2.32, O 2.36", "next_site_eV": 0.1, "neighbours_there_Å": "H 1.42, H 1.90, C 1.93, O 2.08", "guest_moves_Å": 2.0, "film's_largest_move_Å": 0.6, "lesser_sites_passed": 2}, {"top_eV": 0.91, "neighbours_at_the_top_Å": "C 1.85, Si 2.09", "next_site_eV": 0.21, "neighbours_there_Å": "C 1.84, O 2.08, Si 2.14", "guest_moves_Å": 2.2, "film's_largest_move_Å": 1.6, "lesser_sites_passed": 3}, {"top_eV": 0.74, "neighbours_at_the_top_Å": "C 1.82, Si 2.14", "next_site_eV": -0.02, "neighbours_there_Å": "C 1.84, O 1.98, Si 2.13", "guest_moves_Å": 1.8, "film's_largest_move_Å": 1.3}, {"top_eV": 1.24, "neighbours_at_the_top_Å": "H 1.50, O 2.03, H 2.12, Si 2.78", "next_site_eV": 0.03, "neighbours_there_Å": "H 1.42, C 1.90, O 2.05, O 2.22", "guest_moves_Å": 3.1, "film's_largest_move_Å": 1.6, "lesser_sites_passed": 4}, {"top_eV": 0.75, "neighbours_at_the_top_Å": "H 1.46, H 1.82, H 2.01, O 2.26, Si 2.37", "next_site_eV": 0.4, "neighbours_there_Å": "H 1.43, C 1.90, H 1.96, H 2.12, O 2.14", "guest_moves_Å": 2.5, "film's_largest_move_Å": 1.5, "lesser_sites_passed": 2}, {"top_eV": 0.91, "neighbours_at_the_top_Å": "H 1.42, C 1.86", "next_site_eV": 0.65, "neighbours_there_Å": "H 1.42, C 1.88, O 2.20, O 2.27, Si 2.45", "guest_moves_Å": 1.5, "film's_largest_move_Å": 0.9}], "film's_bonds_changed_at_the_end": {"broken": {"C–H": 1}, "made": {"C–H": 1}}, "lasting_change_in_the_film_eV": 0.0}}, "cell 3": {"search": "326 pulls and 20 bands met 176 sites and 30 converged saddles, in 13,687 force calls, of which the last 4,151 gained little or nothing.", "barrier_eV": {"r²SCAN": 1.43, "r²SCAN+rVV10": 1.47, "PBEsol": 1.37, "HSE06": 1.23, "DD-PBE0": 1.35}, "r²SCAN": {"lowest_site": {"film's_bonds_changed": {"broken": {"Si–C": 1}}, "neighbours_Å": "C 1.91, O 2.09, Si 2.11, O 2.15", "guest's_Bader_charge_e": -0.11, "cell's_moment_μB": 0, "highest_filled_level": {"over_the_film's_valence_edge_eV": 2.36, "share_on_the_guest": 0.9}, "film's_strain_energy_eV": 3.18, "atoms_within_3.6_Å_of_the_guest_xyz": "C 1.79 0.66 -0.03; O -2.00 -0.61 -0.07; Si -0.43 2.02 0.45; O 1.05 -1.87 0.20; H 2.05 0.67 -1.10; Si 2.25 -0.89 0.79; H 2.14 1.58 0.43; Si -2.56 0.37 1.17; O -2.04 1.87 0.93; O -1.03 -2.90 -0.92; O 0.34 2.71 1.75; Si -2.39 -2.18 -0.43; O -2.05 -0.25 2.55; Si 0.45 -3.27 -0.36; H -0.86 2.69 -1.81; C -0.42 3.23 -0.96; O 2.29 -0.83 2.42"}, "highest_top": {"distance_from_the_lowest_site_Å": 4.8, "film's_bonds_changed_since_then": {"made": {"Si–C": 1}}, "neighbours_Å": "H 1.66, H 1.69, H 1.98", "guest's_Bader_charge_e": 0.24, "cell's_moment_μB": 0, "highest_filled_level": {"over_the_film's_valence_edge_eV": 3.3, "share_on_the_guest": 0.9}, "lowest_empty_level": {"over_the_film's_valence_edge_eV": 5.03, "share_on_the_guest": 0.39}, "film's_strain_energy_eV": 0.33, "atoms_within_3.6_Å_of_the_guest_xyz": "H -0.40 -0.63 -1.48; H -1.62 0.27 -0.39; C -1.48 -0.71 -1.02; H 1.76 -0.19 -0.89; O -0.03 -2.53 0.61; Si -1.53 -2.29 0.00; O 2.16 0.01 1.91; C 2.86 -0.38 -0.74; O -0.06 0.33 3.11; Si 3.07 -0.97 0.97; H -2.24 1.99 1.72"}, "hops": [{"top_eV": 0.91, "neighbours_at_the_top_Å": "H 1.46, O 2.00, Si 2.41", "next_site_eV": 0.45, "neighbours_there_Å": "H 1.42, C 1.88, O 2.06", "guest_moves_Å": 1.4, "film's_largest_move_Å": 1.9, "lesser_sites_passed": 1}, {"top_eV": 1.06, "neighbours_at_the_top_Å": "H 1.51, H 1.95, O 2.41", "next_site_eV": 0.85, "neighbours_there_Å": "H 1.59, O 2.09, Si 2.42", "guest_moves_Å": 2.9, "film's_largest_move_Å": 1.4, "lesser_sites_passed": 3}, {"top_eV": 1.43, "neighbours_at_the_top_Å": "H 1.66, H 1.69, H 1.98", "next_site_eV": 0.22, "neighbours_there_Å": "H 1.42, H 1.66, C 1.95, O 2.09", "guest_moves_Å": 2.3, "film's_largest_move_Å": 1.4}, {"top_eV": 1.39, "neighbours_at_the_top_Å": "H 1.67, H 1.75, H 2.07, O 2.16, Si 2.41", "next_site_eV": 0.8, "neighbours_there_Å": "H 1.57, H 1.72, H 1.88, Si 2.39", "guest_moves_Å": 2.4, "film's_largest_move_Å": 1.6}, {"top_eV": 1.34, "neighbours_at_the_top_Å": "H 1.55, Si 2.32", "next_site_eV": 0.95, "neighbours_there_Å": "H 1.68, H 1.93, O 2.12", "guest_moves_Å": 3.2, "film's_largest_move_Å": 0.4, "lesser_sites_passed": 1}, {"top_eV": 1.29, "neighbours_at_the_top_Å": "H 1.65, H 1.94", "next_site_eV": 1.24, "neighbours_there_Å": "H 1.67, H 1.68, Si 2.49", "guest_moves_Å": 1.1, "film's_largest_move_Å": 0.7}], "film's_bonds_changed_at_the_end": {"made": {"Si–C": 1}}, "lasting_change_in_the_film_eV": 0.0}}}, "run_times": ["further relaxations at one charge, in r²SCAN at the searches' cutoff, in our DFT code, 3 runs (129 atoms): 112 to 114 s each on one H100.", "a stretch of the search for hops, in r²SCAN at the searches' cutoff, in our DFT code, 5 runs (129 atoms): 473 to 1,846 s each on one H100.", "searches for saddles and their ends with a learned potential, and not DFT, 4 runs (129 atoms): 599 to 674 s each on one shared H100.", "saddles from proposed paths, in r²SCAN at the searches' cutoff, in our DFT code, 2 runs (129 atoms): 115 to 193 s each on one H100.", "bands that could complete a lower chain, in r²SCAN at the searches' cutoff, in our DFT code, 3 runs (129 atoms): 54 to 77 s each on one H100.", "single points in r²SCAN, with the search for lower states, in our DFT code, 9 runs (128 to 129 atoms): 206 to 1,270 s each on 8 vCPUs (AMD EPYC, AMD EPYC 9755, Intel Xeon).", "single points in r²SCAN, then r²SCAN+rVV10, then PBEsol, with the search for lower states, in our DFT code, 8 runs (129 atoms): 190 to 365 s each on 8 vCPUs (AMD EPYC, AMD EPYC 9755, Intel Xeon).", "single points in HSE06, then DD-PBE0, with the search for lower states, in our DFT code, 8 runs (129 atoms): 36 to 81 s each on one H100.", "relaxations of the film with the guest taken out, in r²SCAN at the searches' cutoff, in our DFT code, 3 runs (128 atoms): 304 to 668 s each on 4 vCPUs (AMD EPYC 9755, Intel Xeon)."]}